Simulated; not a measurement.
{"formula": "Sn2TeSe6", "space_group": "C2/m", "property": "point defect", "of": {"defect": "interstitial H"}, "method": {"name": "DD-RSH-CAM supercell at one k-point, with the atoms held where r²SCAN+rVV10 left them after a search in PBEsol, and corrected for its size", "program": "VASP 6.6.1, with our DFT code for the band gap and the permittivities, and pydefect 0.10.1 for the correction", "known_error": "Hydrogen's levels were 0.13 eV from measured ones on average in eight semiconductors."}, "notes": ["Charges from +1 to −1 were calculated, in a supercell of 54 atoms whose images lie 11.6 Å apart. There, at one mean-value k-point, away from Γ, VASP relaxed twelve defect structures with PBEsol, and then, with r²SCAN+rVV10, the best at each charge that the defect held. A relaxation stops, often at its first step in the second functional, once it is predicted to gain under 4 meV more in the first or 8 meV in the second, and that gain is counted. One that runs out of steps may have up to 50 meV left. The size correction (after Kumagai and Oba) uses a static permittivity of 9 to 66 by axis.", "VASP then ran DD-RSH-CAM on four of the defect's structures and on the perfect cell, with the atoms held. Those are the states that were stable in r²SCAN or might become so, and the hybrid hasn't tested any other charge. The valence-band top is the perfect cell's highest level, moved by r²SCAN's step from its k-point to the true top, and the gap of 0.6 eV is DD-RSH-CAM's by our DFT code. These values leave out spin–orbit coupling, which hardly changes the ground state's gap. DD-RSH-CAM's share of exact exchange falls from 100% at short range to 8% at long range, which is the inverse of the crystal's electronic permittivity, and is half way between at 0.4 Å.", "Only its likeliest places were calculated, so a lower one may have been missed. Only the nearest neighbours are listed, so longer bonds may be left out.", "A shallow level's depth isn't the hybrid's own, since the model takes its mass and permittivity from the study in r²SCAN."], "caution": "The crystal's structure or ground state is in some doubt; see the notes after the results.", "structure": {"cell": {"a": 16.674, "b": 3.864, "c": 7.734, "beta": 103.06}, "sites": [["Sn", "4i", 0.3327, 0, 0.6649], ["Te", "2a", 0, 0, 0], ["Se", "4i", 0.1725, 0, 0.0898], ["Se", "4i", 0.166, 0, 0.5824], ["Se", "4i", 0.5002, 0, 0.7376]], "relaxed_in": "r²SCAN+rVV10", "starting_structure": "a calculated one from the Alexandria database"}, "values": {"host_band_gap_eV": 0.63, "stable_charges": [1, 0], "transition_levels": [{"charges": "+1/0", "above_valence_band_eV": 0.63, "below_conduction_band_eV": 0.0, "kind": "shallow donor"}]}, "ground_state": {"method": "r²SCAN+rVV10", "program": "our DFT code", "energy_above_hull_meV_per_atom": 8, "magnetic_order": "none"}, "notes_on_the_results": {"notes": ["As the Fermi level rises through the gap, the defect's charge goes from +1 to 0. (+1/0) is shallow: no deeper state of its electron was found, and a hydrogen-like model with a calculated band mass of 0.36 free-electron masses binds it by under 0.01 eV. No negative state was found to be stable in the gap (though the crossing (+1/−1) lies only 0.21 eV inside the conduction band).", "Counting from the valence-band top, the study from r²SCAN+rVV10's energies, in HSE06's gap of 0.6 eV, has (+1/0) shallow, under 0.01 eV from the conduction-band bottom by a hydrogen-like model.", "At a charge of +1, it has 1 Se at 1.49 Å.", "The remaining notes are on the crystal's structure and ground state.", "In r²SCAN+rVV10, a gap as narrow as this crystal's is often half the real one, or less."]}, "run_times": {"this_property": ["Our DFT code, r²SCAN DFPT permittivity and Born charges with their ground state (9 atoms, 96 k-points, 288-point k-mesh for the density and further k-points of its own for the field's response): 2.0 min on 16 vCPUs (AMD EPYC).", "Our DFT code, RPA@r²SCAN dielectric matrix at one q-point with its ground state (9 atoms, 3 k-points, 1,012 empty bands, 150 eV screening cutoff): 17 s on 16 vCPUs (Intel Xeon).", "Our DFT code, DD-RSH-CAM single point (9 atoms, 80 k-points): 4.4 min on 16 vCPUs (Intel Xeon).", "Our DFT code, DD-RSH-CAM's screened stand-in single point with band energies (9 atoms, 80 k-points, bands at 6 k-points): 5.5 min on 16 vCPUs (Intel Xeon).", "Our DFT code, r²SCAN single point, 2 runs (9 atoms): 8 s (36 k-points) and 15 s (160 k-points) on 4 vCPUs (AMD EPYC).", "Our DFT code, r²SCAN single point with band energies (9 atoms, 96 k-points, bands at 170 k-points): 19 s on 16 vCPUs (AMD EPYC).", "Our DFT code, r²SCAN single point with band energies (9 atoms, 96 k-points, bands at 53 k-points): 19 s on 4 vCPUs (AMD EPYC).", "Our DFT code, HSE06 single point with band energies (9 atoms, 80 k-points, bands at 6 k-points): 4.0 min on 16 vCPUs (Intel Xeon).", "Our DFT code, r²SCAN single point with band energies (9 atoms, 96 k-points, bands at 4 k-points): 20 s on 4 vCPUs (Intel Xeon).", "Our DFT code, r²SCAN DFPT Γ-point phonons, permittivity and Born charges with their ground state (9 atoms, 96 k-points, 288-point k-mesh for the density and further k-points of its own for the field's response): 4.3 min on 16 vCPUs (Intel Xeon).", "pydefect, finite-size charge corrections, 15 runs: 2 to 4 s each on 4 vCPUs, summing to 34 s.", "Its runs, timed or not, include those on the perfect crystal, and the semilocal search for the defect's structures."]}}